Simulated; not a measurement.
{"defect": "a dangling bond on O, backed by one Si", "place": "3.6 Å into the amorphous SiO₂ from interface 2, Si(110) under SiO₂", "stack": "SiO₂ on Si(110) (model 2)", "series": ["the dangling bonds of one stack, in a stack of SiO₂ on Si(110) (model 2)"], "model": "The clean cell has 230 atoms and is 10.9 × 11.5 Å in the plane. It repeats 20 Å of Si and 10 Å of amorphous SiO₂, with no vacuum. In the plane the Si has r²SCAN's lattice constant (a = 5.444 Å). The film is one small, fully bonded network of about 2.4 g/cm³, which stands in for the glass. The channel's atoms with one, two and three bonds to O number 5, 1 and 6 at interface 1, and 3, 2 and 6 at interface 2. The cell is one of 48 networks that were annealed by switching bonds under a model of springs, with four H atoms on chosen sorts of site. The learned potential PET-MAD relaxed the lowest, and r²SCAN chose among eight for a low energy, a clean gap, a small field in the channel and a usual density. The cell was aged until 47 anneals and pushes with PET-MAD proposed nothing that r²SCAN put 0.01 eV lower. r²SCAN then relaxed its atoms and its period. A real interface has many local structures, and this is only one.", "method": "Plane-wave PAW DFT in our DFT code, with waves that fade out about a cutoff of 510 eV and end at 561, the one k-point (¼, ¼, ¼) and 0.01 eV of Gaussian smearing. The meta-GGA r²SCAN and the screened hybrid HSE06 each relaxed all the atoms, at a fixed lattice. The learned potential PET-MAD, which knows no charge, relaxed 11 starts near this site and proposed 3 forms. Rough neutral single points, and then the relaxed states' orbitals, suggested which charges could be stable with the Fermi level between about -1.6 and 2.7 eV on HSE06's scale below. No charge past ±4 was tried, nor past ±2 in a cell that differs from the clean one only by an O atom or an added H. r²SCAN relaxed the likeliest forms, and some that were built by rule, with the charge 0 or −1. For the bare neutral, HSE06 also had three starts with the O pushed 0.45 Å aside. HSE06 relaxed the lowest of them and further starts, with the charge 0 or −1. Each charge's lowest state was then solved again, in every functional, with a free spin and a search for lower electronic states. A charge counts only if it stays at the defect. Its periodic images are removed by this study's own solution of Komsa and Pasquarello's model, with a Gaussian charge and a fitted dipole between layers of calculated permittivity, lined up at the far atoms. As a check, HSE06 relaxed each state again in a cell of twice the area, without that search. A layer's band edges are calculated apart, in the same functional on a k-mesh, and lined up by the potential at its inner atoms. They are the bulk material's, and lack a thin layer's confinement, though a monolayer's are those of the lone sheet. A crystal's have r²SCAN's shift from spin–orbit coupling, which nothing else has, and a glass's lie in the tails of its bands. No energy has vibrations or temperature.", "known_errors": "Against 10 measured levels of dangling bonds at Si and SiC under SiO₂, HSE06 was 0.58 eV off on average (28% of the gap). That failed our check, as it did no better between like cases than predicting no change. On Si its +1/0 levels were on average 0.31 eV too low (28%), and its 0/−1 levels 0.13 eV too high (12%). On SiC those of a C adatom over a second-layer C, which may not be the measured centre, were 2.01 eV too high (62%). Against 46 measured levels of main-group defects in bulk crystals, placed in the middle of such stacks' channels, HSE06 gave a value for 43, and was 0.13 eV off on average (7% of the gap). That missed our marks, but beat predicting no change between like cases. Against 24 measured levels of transition metals placed likewise, HSE06 was 0.18 eV off on average (13% of the gap). That passed our check. Against 9 measured levels in insulators, which are less surely assigned, HSE06 gave a value for 7, and was 0.54 eV off on average (8% of the insulator's calculated gap), mostly too low. That missed our marks, but beat predicting no change between like cases. Against 36 measured valence offsets at insulators, HSE06 was 0.73 eV off on average (36% of their size), mostly too low. That missed our marks, but beat predicting no change between like cases. HSE06's isotropic hyperfine couplings were a median of 22% from 9 measured ones. That missed our marks, but beat predicting no change between like cases. This stack's HSE06 barrier for holes from Si into amorphous SiO₂, as a mean over its interfaces, is 0.81 eV (18%) under the median of 4 laboratories' measurements. This stack's HSE06 barrier for electrons from the valence edge of Si into amorphous SiO₂, as a mean over its interfaces, is 0.43 eV (10%) under the median of 2 laboratories' measurements. A 4×4 k-mesh moved r²SCAN's formation energies of seven defects by up to 0.03 eV (about 1%) in a stack on Si that is 12 Å wide, and a Si vacancy's by 0.18 eV (about 5%) in one of 11 Å. The search for forms had one round unless the method says two, and it can miss a lower one, above all in a glass. After one round, a harder search put some charge over 0.1 eV lower in r²SCAN in 18 of 70 random defects, by 0.55 eV on average (19% of those formation energies) and up to 1.3. After two, a third round did so in 8 of 50 others, by 0.47 eV on average (23% of those formation energies) and up to 1.0. A state with fewer than two unpaired electrons had our DFT code's light search for lower electronic states, and its standard one lowered none of 180 such states. In 139 defects, VASP's r²SCAN levels on the same structures differed by 0.02 eV on average (0.8% of the first layer's HSE06 gap).", "notes": ["It was made by taking an H atom off, so its formation energy counts from the passivated site.", "None of the other charges that were tried gave HSE06 a deep level in that range. This cell can't show a shallow level.", "The defect may have further levels in its own layer's wider gap, since a charge whose orbital lies in the bands of Si can't be kept on it here."], "conventions": "Edges, levels and orbitals count from each functional's own valence edge of Si, where that layer comes nearest to the defect. A formation energy has the Fermi level there, and exchanges atoms with H₂ molecules. Atoms keep their numbers in the clean stack. The near atoms' places count from the defect's centre, with z across the layers. Each is at its periodic image nearest that, so a bond may cross the cell's edge. An IAO charge is an atom's charge in our DFT code's intrinsic atomic orbitals.", "the_site_in_the_clean_stack_in_HSE06": {"atoms": [{"atom": "H126", "bonds_angstrom": ["O 0.960"], "iao_charge": 0.42}, {"atom": "O125", "bonds_angstrom": ["H 0.960", "Si 1.599"], "bond_angles_degrees": [126.6], "iao_charge": -0.85}]}, "band_edges_eV": {"HSE06": {"Si": {"valence": 0.0, "conduction": 1.13}, "amorphous SiO₂": {"valence": -3.66, "conduction": 3.81}}, "HISS": {"Si": {"valence": 0.0, "conduction": 1.41}, "amorphous SiO₂": {"valence": -4.15, "conduction": 4.39}}, "TASK": {"Si": {"valence": 0.0, "conduction": 1.0}, "amorphous SiO₂": {"valence": -3.5, "conduction": 5.0}}, "r²SCAN": {"Si": {"valence": 0.0, "conduction": 0.76}, "amorphous SiO₂": {"valence": -3.09, "conduction": 3.28}}, "G₀W₀ from HSE06, in the bulk crystal, on HSE06's scale, with no like correction to the defect's levels": {"known_error": "G₀W₀'s edges aren't shown to be better than the hybrids'. It has no vertex terms or vibrations, its gap of Si is 1.41 eV, or 26% over the 1.12 measured at room temperature, and a start from r²SCAN made seven crystals' gaps 6 to 15% narrower.", "Si": {"valence": -0.55, "conduction": 0.86}}}, "lowest held charges as the Fermi level rises through the gap of Si": {"HSE06": ["−1"], "HISS": ["−1"], "TASK": ["−1"], "r²SCAN": ["−1"]}, "charge_states": [{"charge": "−1", "formation_energy_eV": {"HSE06": 2.9, "HISS": 3.23, "r²SCAN": 2.47}, "in_HSE06": {"net_spin_moment_mu_B": 0, "atoms": [{"atom": "O125", "bonds_angstrom": {"Si10": 1.529}, "iao_charge": -1.02, "iao_charge_in_the_clean_stack": -0.85}], "largest_move_of_a_host_atom_angstrom": {"within 5 Å": 0.18, "beyond": 0.06}, "localised_orbitals": [{"eV": -0.61, "spin": "both", "filling": 1.0, "share_on_the_near_atoms": 0.72, "largest_shares": {"O125": 0.61}}, {"eV": -0.46, "spin": "both", "filling": 1.0, "share_on_the_near_atoms": 0.97, "largest_shares": {"O125": 0.8}}], "included_correction_for_periodic_images_eV": 0.16, "near_atoms_angstrom": {"O125": [0.0, 0.0, 0.0], "Si10": [0.6, -1.27, 0.59], "O187": [2.25, -1.44, 0.34], "O217": [0.34, -1.55, 2.24], "O167": [-2.21, 0.97, -1.31], "O184": [0.15, -2.76, 0.02], "O166": [2.06, -0.25, -2.01], "O195": [0.2, 1.64, -2.51], "Si148": [-1.26, 0.97, -2.62], "Si110": [1.77, 1.3, -2.21], "Si137": [3.03, -1.02, -0.99], "O183": [-1.05, -0.54, -3.19], "O202": [2.41, 2.28, -1.09], "Si127": [-0.79, -2.15, 3.19], "O191": [0.82, 3.92, -0.1], "O230": [-2.12, -1.21, 3.19], "Si149": [-3.78, 0.62, -1.33]}}, "change of HSE06's formation energy in a cell of twice the area, eV": -0.01, "higher_forms_without_the_electronic_search": {"HSE06": [{"eV_higher": 0.05, "net_spin_moment_mu_B": 0, "new_bonds_angstrom": {"Si110–O125": 1.91}}], "r²SCAN": [{"eV_higher": 0.04, "net_spin_moment_mu_B": 0, "new_bonds_angstrom": {"Si110–O125": 1.92}}]}}], "charges_tried_and_not_held": {"HSE06": {"0": "a hole lay in the stack's own filled states, wholly or in part"}, "r²SCAN": {"0": "a hole lay in the stack's own filled states, wholly or in part"}}, "agreement_of_the_functionals": {"formation_energies_of_one_sign": "1 of 1"}, "run_times": ["r²SCAN relaxation in our DFT code, 5 runs (229 to 230 atoms): 39 to 255 s each on 16 vCPUs (AMD EPYC, Intel Xeon).", "search of the defect's forms with the learned potential PET-MAD (229 atoms): 215 s on 16 vCPUs (AMD EPYC).", "r²SCAN single point with a search for lower states in our DFT code, 2 runs (229 to 230 atoms): 93 to 95 s each on 16 vCPUs (AMD EPYC).", "r²SCAN rough single points on the proposed forms in our DFT code (229 atoms): 86 s on 16 vCPUs (Intel Xeon).", "HSE06 relaxation in our DFT code (230 atoms): 251 s on 16 vCPUs (AMD EPYC).", "HSE06 single point with a search for lower states in our DFT code, 2 runs (229 to 230 atoms): 32 to 35 s each on one H200.", "HSE06 relaxation in our DFT code, 6 runs (229 to 460 atoms): 14 to 87 s each on one H200.", "HSE06 relaxation in our DFT code, 3 runs (229 atoms): 66 to 106 s each on one H100.", "HISS single point with a search for lower states in our DFT code, 2 runs (229 to 230 atoms): 54 to 55 s each on one H200.", "TASK single point with a search for lower states in our DFT code, 2 runs (229 to 230 atoms): 103 to 128 s each on 16 vCPUs (AMD EPYC)."]}